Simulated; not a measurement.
{"formula": "Sr2WO5", "space_group": "Pnma", "property": "lattice thermal conductivity", "of": {"temperature_K": 300}, "method": {"name": "harmonic phonons by finite displacements in r²SCAN", "program": "Our DFT code for the forces and phonopy 4.13 for the interpolation, with our own scripts for the force constants and sums", "known_error": "In our tests of r²SCAN, 11 of 136 crystals with a measured structure had an imaginary mode, and in 7 crystals whose lowest mode was at 20i to 73i cm⁻¹, VASP's lay within 9 cm⁻¹ of it."}, "notes": ["Wavevectors q are in the reciprocal axes of the conventional cell.", "The values leave out spin–orbit coupling.", "The remaining notes are on the crystal's structure and ground state.", "A real form can lie above another if it is made at high pressure or temperature. DFT can also misrank two forms, as r²SCAN puts rutile above anatase, and hcp Co above bcc.", "In a wide-gap oxide of Ti, V, Nb, Ta, Mo or W, the gap in r²SCAN is typically 0 to 15% below the measured edge of absorption, by our tests."], "caution": "Some of these results are doubtful; see the notes after them.", "structure": {"cell": {"a": 7.21, "b": 5.548, "c": 10.946}, "sites": [["Sr", "4c", 0.021, 0.25, 0.2166], ["Sr", "4c", 0.3173, 0.25, 0.9149], ["W", "4c", 0.3124, 0.25, 0.5644], ["O", "4a", 0, 0, 0], ["O", "4c", 0.227, 0.25, 0.3955], ["O", "4c", 0.4594, 0.25, 0.7042], ["O", "8d", 0.1605, 0.002, 0.61]], "relaxed_in": "r²SCAN", "starting_structure": "a calculated one from the Materials Project"}, "values": {"conductivity_W_per_m_K": null}, "ground_state": {"method": "r²SCAN", "program": "our DFT code", "energy_above_hull_meV_per_atom": 13, "magnetic_order": "none"}, "notes_on_the_results": {"notes": ["No conductivity was calculated, since the Boltzmann equation needs every phonon to be real.", "There are imaginary modes at 4 of the 8 wavevectors that were calculated. The lowest calculated mode is 89i cm⁻¹ at q = (1/2, 0, 1/2). It has 98% of its kinetic energy on O. O moves furthest. So the crystal would distort at 0 K, unless zero-point motion prevents it. Heat can make such a structure stable, which harmonic phonons can't show.", "The remaining notes are on the crystal's structure and ground state.", "The crystal lies 13 meV per atom above another structure of this formula, one from our own calculations in space group C2/m."]}, "run_times": {"this_property": ["Our DFT code, r²SCAN single point (32 atoms, 32 k-points): 23 s on 4 vCPUs (AMD EPYC).", "Our DFT code, r²SCAN single point, 130 runs: from 12 s (32 atoms, 32 k-points) to 35 s (64 atoms, 16 k-points) on 16 vCPUs (AMD EPYC), summing to 53 min.", "Our DFT code, r²SCAN DFPT permittivity and Born charges with their ground state (32 atoms, 24 k-points, further k-points of its own for the field's response): 28 s on 16 vCPUs (AMD EPYC).", "phonopy, phonon spectrum and thermal properties from given force constants (32 atoms): 6 s on 4 vCPUs (AMD EPYC).", "phonopy, phonon density of states from given force constants (32 atoms): 2 s on 4 vCPUs (AMD EPYC).", "Together these used 14 vCPU-hours."]}}